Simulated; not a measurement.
{"formula": "In3PO4", "space_group": "P6_3", "property": "piezoelectric response", "method": {"name": "r²SCAN, from the Berry phases and stresses of strained cells, the Born charges and the vibrations at Γ, at 0 K", "program": "dft", "known_error": "In our tests of r²SCAN on three crystals like wurtzite, d₃₃ was 2 to 20% from the measured one, and a soft crystal's coefficients, or those whose electrons' and atoms' parts largely cancel, can be much further off."}, "notes": ["The coefficients are the independent ones of one domain, in Voigt's notation, with x along a and y in the plane of a and b. e is for a held strain, and d for a free crystal. Both change sign in the inverted crystal.", "The remaining notes are on the crystal's structure and ground state.", "The gap of an oxide of Zn, Cd, In or tetravalent Sn in r²SCAN is often half the real one."], "caution": "Some of these results are doubtful; see the notes after them.", "values": {"largest_longitudinal_e_C_per_m2": 0.12, "largest_longitudinal_d_pC_per_N": 3.0, "largest_shear_d_pC_per_N": 4.0, "size_of_hydrostatic_d_pC_per_N": 0.3, "largest_longitudinal_g_mV_m_per_N": 16.9, "largest_thickness_coupling_k2_percent": 0.1, "largest_shear_thickness_coupling_k2_percent": 0.1, "largest_clamped_film_e31f_C_per_m2": 0.08, "largest_harvesting_figure_GPa": 0.04, "e_C_per_m2": {"e14": -0.06, "e15": -0.02, "e31": -0.03, "e33": 0.12}, "d_pC_per_N": {"d14": -2.9, "d15": -1.0, "d31": -1.6, "d33": 3.0}, "elastic_constants_GPa": {"C11": 32.2, "C12": 6.3, "C13": 11.8, "C33": 51.9, "C44": 20.8}}, "structure": {"cell": {"a": 8.324, "c": 4.835}, "sites": [["In", "6c", 0.0871, 0.351, 0], ["P", "2b", "1/3", "2/3", 0.5107], ["O", "2b", "1/3", "2/3", 0.1896], ["O", "6c", 0.1319, 0.5513, 0.6177]], "relaxed_in": "r²SCAN", "starting_structure": "a calculated one, made by putting other elements into a structure from the Materials Project or the Crystallography Open Database and relaxing it with the learned potential PET-OMat"}, "ground_state": {"method": "r²SCAN", "program": "dft", "energy_above_hull_meV_per_atom": 51, "magnetic_order": "none"}, "notes_on_the_results": {"notes": ["The longitudinal e is largest in size along c, at +0.12 C/m². Of that, +0.84 comes from the electrons with the atoms held, and −0.72 from the atoms' shifts, to which the vibration at 963 cm⁻¹ (59% O and 41% P, by kinetic energy) gives −0.37.", "A plate's most nearly longitudinal thickness vibration has a coupling k² of up to 0.1%, with the plate's normal along c. Along it, the static permittivity with the cell held is 19.8, and the stiffness against stretching is 52 GPa. A shear thickness vibration's k² is up to 0.1%, with the normal along any direction 35° from c. Its motion is along (x, y, z) = (0.86, 0.00, −0.50) if the normal lies between x and z, with an e of 0.06 C/m² in size and a stiffness at zero field of 15.6 GPa. The static permittivity along that normal is 19.7.", "In a film that its substrate holds in the plane, the transverse coefficient e₃₁,f, which is the charge on its faces for a stretch in the plane, is up to 0.08 C/m² in size, with the film's normal along any direction 68° from c. With that normal, e₃₁,f is +0.08 C/m² for a stretch along (x, y, z) = (−0.32, −0.48, 0.81) if the normal lies between x and z, against −0.03 for one across that. Of the +0.08, +0.27 comes from the electrons with the atoms held, and −0.19 from the atoms' shifts, to which the vibration at 973 cm⁻¹ (56% O and 44% P, by kinetic energy) gives −0.15. The harvesting figure e₃₁,f²/ε is under 0.1 GPa.", "In size, the largest longitudinal d is 3.0 pC/N, along c. The largest voltage coefficient g of a plate with electrodes on its faces, which is d over the free crystal's permittivity, both along its normal, is 16.9 mV m/N, along c. The largest shear coefficient of any cut is 4.0 pC/N in size, with the field along any direction 34° from c, and the shear in a plane that contains the field. The hydrostatic coefficient, which is the polarisation that an equal pressure on all sides gives, is 0.3 pC/N in size. For a field along the polar axis, in whichever sense gives the larger result, the least of the three principal strain coefficients is −1.6 pC/N.", "The electrons' and the atoms' parts largely cancel, so e and the figures that follow from it are rough."]}, "run_times": {"this_property": ["r²SCAN DFPT Γ-point phonons, permittivity and Born charges with their ground state (16 atoms, 96 k-points, further k-points of its own for the field's response): 85 s on 16 vCPUs (AMD EPYC).", "r²SCAN single point with Berry-phase polarisation, 3 runs (16 atoms, 112 k-points): 15 to 17 s each on 4 vCPUs (AMD EPYC), summing to 49 s.", "r²SCAN single point with Berry-phase polarisation, 2 runs (16 atoms, 112 k-points): 15 to 17 s each on 16 vCPUs (AMD EPYC).", "Together these used 34 vCPU-minutes."]}}